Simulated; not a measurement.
{"material": "amorphous SiO₂/largely crystalline HfO₂ with an oxide layer of 75% Ti and 25% Bi", "family": "dipole layers between amorphous silica and largely crystalline hafnia", "design": {"dopant": "Ti", "codopant": "Bi", "share": 25}, "added_cations_1e14_per_cm2": {"Bi": 1.81, "Ti": 5.44}, "method": "Learned potentials made this structure. NEP89 quenched the two films, and PET-MAD relaxed them, and then, with every mass set to 25 u, melted the middle of the stack at 5000 K, held it at 3200 K for 4.5 ps, cooled it to 1400 K in 9 ps and then to 100 K, and relaxed it. r²SCAN at 500 eV (PAW, Γ point, dipole correction) then relaxed it for up to 12 steps, towards 0.12 eV/Å. Atoms tagged 0 stayed where the potentials put them, and those tagged 2 moved as one body. The undoped stacks' and crystalline oxides' values were calculated beforehand in the DFT code, with the same PAW files. A threshold shift is the vacuum step of a blank, which is the same stack with a layer of HfO₂, less this stack's.", "check_against_measurements": "This method missed its check: for six elements, differences between mean shifts were 0.32 V off, where 0.25 was allowed and predicting no change gives 0.44. That supports a large change's direction, and not its size. The other quantities are unchecked. No measured shift was compared for Bi. Measured with Ti alone, in other stacks: about +0.25 V for 1 nm of its oxide (Maeng et al., Applied Physics Letters 96, 082905, 2010).", "limits": "There is no silicon channel, gate metal or fixed charge, and the layer was put at the interface by hand. The potentials have no explicit long-range electrostatics. PET-MAD's energies favour large dipoles more than r²SCAN's do, so it probably exaggerates differences between layers. The slab's free faces can set its gap. The melt's height is fixed by an assumed volume for each oxide, which the added thickness mostly repeats.", "note": "This is one small glass. Its step scatters from glass to glass by 0.6 to 1.2 V, depending on the layer, so only the mean of many is a prediction. A state's shares are as the DFT code divides it among the atoms, and another division would give other shares.", "zero_of_the_shifts": "The blank only adds HfO₂ to HfO₂, which should shift nothing, yet its vacuum step lies 0.26 ± 0.05 V from that of the stack with no layer, for an unknown cause. So the zero of these shifts is unsure by about that much, and those from the blank were mostly more negative than the measured ones.", "threshold_shift_of_all_cells_V": {"mean": -0.28, "standard_error": 0.057, "cells": 126, "mean_from_the_stack_with_no_layer": -0.018}, "r2SCAN": {"vacuum_step_hafnia_less_silica_eV": -1.528, "slab_gap_eV": 3.596, "highest_filled_state_shares": {"O": 0.95, "Si": 0.0, "Hf": 0.04, "Ti": 0.0, "Bi": 0.0}, "lowest_empty_state_shares": {"O": 0.2, "Si": 0.01, "Hf": 0.02, "Ti": 0.74, "Bi": 0.04}, "threshold_shift_V": -0.162, "largest_force_left_eV_per_angstrom": 0.103, "dopants": {"Bi": {"effective_coordination_number": 3.05, "oxygen_bond_angstrom": 2.105, "share_of_its_oxygens_on_Si": 0.0, "share_of_its_oxygens_on_Hf": 0.67}, "Ti": {"effective_coordination_number": 4.25, "oxygen_bond_angstrom": 1.86, "share_of_its_oxygens_on_Si": 0.42, "share_of_its_oxygens_on_Hf": 0.46}}, "Si_O_Si_bridges": 43, "oxygens_on_one_Si": 10, "O_O_bonds": 0}, "structure_from_the_learned_potentials": {"cell_angstrom": [10.5, 10.5, 29.0], "elements": "O O O O O O O O O Si O O Si Si O Si Si Si O O O O O O O Si O O O O O Si O O O O O O O O O O Si Si Si O Si O O O Si O O O Si Si O O Si Si Si O Si O Si Si O O Si O Si Si O Hf O O O O O O O Hf Hf O O O Hf Hf O Hf O O O Hf Hf O Hf O O O Hf O O O O O O Hf O O O O Hf O O Hf O Hf Hf O O O O Hf O Hf O O O O O Hf O Hf Hf O Hf Hf O Hf O Hf O O O Ti O O O O O Bi Ti O O O O Bi O Ti Ti Ti O O O Ti O", "tags": "10010001001010111010110111011000110111100011001000000010111011111011000022212112122111212112221111111212121121222111112212211211122222122122212211111111111111111111111", "positions_angstrom": [[1.881, 2.667, 10.183], [7.977, 2.748, 6.861], [0.426, 9.484, 7.444], [2.712, 9.668, 12.368], [2.584, 2.646, 5.734], [4.185, 0.449, 6.195], [9.515, 9.741, 5.257], [1.629, 5.42, 9.892], [2.039, 4.202, 7.76], [7.746, 1.691, 8.057], [10.467, 9.639, 12.178], [6.371, 1.012, 7.6], [2.392, 1.236, 9.505], [0.568, 9.525, 5.817], [5.392, 4.339, 12.889], [5.281, 4.981, 9.68], [1.321, 4.068, 10.827], [9.56, 9.828, 8.231], [6.357, 10.493, 10.21], [1.297, 8.131, 5.32], [8.662, 6.055, 10.14], [3.958, 0.794, 9.694], [8.597, 4.931, 5.62], [1.446, 7.894, 11.002], [7.496, 2.257, 9.545], [2.962, 1.912, 13.939], [0.085, 3.268, 6.232], [7.858, 4.879, 12.27], [5.793, 5.98, 10.882], [8.351, 9.051, 7.476], [9.152, 0.88, 8.061], [5.559, 10.349, 6.853], [3.717, 2.228, 12.52], [10.206, 4.105, 11.103], [2.138, 6.81, 7.495], [1.494, 0.062, 10.195], [9.466, 9.371, 9.788], [6.257, 2.068, 11.896], [1.999, 4.703, 12.177], [9.245, 4.48, 8.204], [2.243, 1.184, 7.886], [7.773, 6.522, 7.571], [9.217, 5.348, 11.51], [4.021, 8.706, 12.094], [9.147, 3.828, 6.695], [1.614, 5.299, 5.437], [4.974, 3.06, 11.96], [8.038, 7.598, 5.234], [1.598, 0.23, 5.484], [6.657, 4.666, 8.83], [1.607, 3.85, 6.242], [4.051, 5.562, 8.754], [10.165, 6.702, 6.6], [6.602, 9.758, 5.713], [7.13, 1.298, 10.798], [1.216, 6.734, 6.16], [5.257, 9.175, 12.99], [7.909, 8.832, 11.998], [4.954, 9.983, 9.586], [2.69, 1.112, 6.317], [6.353, 5.54, 12.359], [3.599, 7.144, 12.393], [9.07, 9.755, 11.331], [4.358, 8.802, 10.504], [1.406, 9.476, 11.407], [8.066, 5.465, 8.751], [4.715, 3.648, 10.446], [8.53, 0.776, 11.398], [8.619, 6.443, 6.198], [5.19, 9.317, 8.085], [2.451, 5.576, 8.508], [8.099, 9.102, 5.864], [5.545, 3.912, 21.949], [4.075, 7.413, 23.336], [2.78, 2.166, 23.711], [4.126, 5.727, 19.239], [5.222, 9.162, 23.762], [6.895, 5.656, 20.201], [10.019, 6.379, 12.519], [8.075, 3.914, 21.759], [9.359, 2.39, 19.51], [6.662, 5.662, 22.239], [1.411, 2.165, 22.236], [6.609, 4.005, 18.132], [9.75, 7.606, 18.558], [1.46, 7.358, 13.931], [1.412, 9.164, 22.234], [0.285, 5.75, 18.622], [10.473, 2.162, 23.763], [0.597, 9.098, 18.167], [1.371, 1.664, 13.78], [2.781, 9.167, 23.708], [2.779, 5.668, 23.71], [4.075, 0.412, 23.339], [0.387, 1.923, 18.218], [1.404, 3.952, 18.283], [2.968, 3.783, 19.595], [7.131, 0.617, 17.967], [9.423, 5.578, 20.017], [1.687, 2.12, 20.044], [7.693, 0.798, 15.936], [2.825, 7.414, 21.751], [6.859, 2.207, 20.035], [5.22, 5.662, 23.761], [9.846, 10.479, 18.837], [8.03, 5.665, 23.715], [4.222, 2.077, 19.677], [5.668, 2.125, 18.092], [0.295, 3.915, 21.949], [4.168, 9.079, 19.558], [0.296, 7.415, 21.948], [10.474, 9.164, 23.762], [9.326, 7.414, 23.341], [6.926, 7.022, 17.955], [3.932, 3.494, 17.65], [8.102, 4.017, 19.595], [8.918, 0.961, 14.366], [2.166, 7.474, 15.864], [4.074, 3.912, 23.339], [8.075, 0.414, 21.757], [9.498, 1.522, 16.718], [8.031, 2.166, 23.716], [8.077, 7.413, 21.757], [8.149, 0.55, 19.666], [1.695, 5.68, 20.135], [6.663, 2.164, 22.241], [1.624, 9.07, 20.056], [9.321, 4.512, 17.746], [3.809, 8.519, 16.012], [2.825, 0.414, 21.753], [5.547, 0.414, 21.949], [9.328, 0.413, 23.34], [0.296, 0.414, 21.945], [1.41, 5.666, 22.235], [3.096, 7.46, 19.721], [5.222, 2.163, 23.766], [6.663, 9.164, 22.239], [3.167, 0.325, 19.541], [5.549, 7.413, 21.948], [9.325, 3.913, 23.343], [8.031, 9.166, 23.714], [7.99, 7.3, 19.605], [2.823, 3.914, 21.755], [10.472, 5.664, 23.764], [9.754, 3.583, 14.709], [1.886, 6.577, 12.221], [0.641, 8.712, 16.173], [7.336, 9.174, 20.09], [9.939, 6.209, 15.522], [6.391, 2.207, 16.102], [1.865, 7.333, 18.047], [5.416, 5.694, 17.51], [6.938, 8.553, 13.522], [1.769, 0.339, 18.079], [4.441, 0.505, 17.515], [3.276, 3.231, 14.846], [6.38, 9.825, 15.281], [8.463, 4.699, 15.83], [6.475, 6.778, 13.4], [4.6, 10.165, 15.877], [10.013, 7.372, 14.204], [2.552, 3.732, 16.398], [3.687, 0.655, 14.704], [1.236, 2.424, 16.352], [2.388, 5.527, 16.154], [10.37, 1.915, 14.92], [8.558, 8.344, 14.49]]}, "structure_after_r2SCAN": {"cell_angstrom": [10.5, 10.5, 29.0], "elements": "O O O O O O O O O Si O O Si Si O Si Si Si O O O O O O O Si O O O O O Si O O O O O O O O O O Si Si Si O Si O O O Si O O O Si Si O O Si Si Si O Si O Si Si O O Si O Si Si O Hf O O O O O O O Hf Hf O O O Hf Hf O Hf O O O Hf Hf O Hf O O O Hf O O O O O O Hf O O O O Hf O O Hf O Hf Hf O O O O Hf O Hf O O O O O Hf O Hf Hf O Hf Hf O Hf O Hf O O O Ti O O O O O Bi Ti O O O O Bi O Ti Ti Ti O O O Ti O", "tags": "10010001001010111010110111011000110111100011001000000010111011111011000022212112122111212112221111111212121121222111112212211211122222122122212211111111111111111111111", "positions_angstrom": [[1.872, 2.584, 10.144], [7.977, 2.748, 6.861], [0.426, 9.484, 7.444], [2.753, 9.479, 12.272], [2.584, 2.646, 5.734], [4.185, 0.449, 6.195], [9.515, 9.741, 5.257], [1.657, 5.365, 9.918], [2.039, 4.202, 7.76], [7.746, 1.691, 8.057], [10.514, 9.514, 12.133], [6.371, 1.012, 7.6], [2.406, 1.16, 9.494], [0.568, 9.525, 5.817], [5.387, 4.197, 12.853], [5.281, 4.953, 9.669], [1.303, 3.957, 10.792], [9.56, 9.828, 8.231], [6.383, 10.445, 10.202], [1.297, 8.131, 5.32], [8.654, 6.04, 10.145], [3.967, 0.723, 9.689], [8.597, 4.931, 5.62], [1.44, 7.796, 10.842], [7.518, 2.238, 9.551], [3.074, 1.582, 13.688], [0.085, 3.268, 6.232], [7.88, 4.727, 12.225], [5.805, 5.903, 10.907], [8.351, 9.051, 7.476], [9.152, 0.88, 8.061], [5.559, 10.349, 6.853], [3.798, 1.982, 12.285], [10.188, 4.039, 11.023], [2.138, 6.81, 7.495], [1.506, -0.017, 10.161], [9.495, 9.304, 9.758], [6.35, 2.01, 11.884], [1.984, 4.538, 12.148], [9.245, 4.48, 8.204], [2.243, 1.184, 7.886], [7.773, 6.522, 7.571], [9.222, 5.285, 11.482], [4.049, 8.507, 11.987], [9.147, 3.828, 6.695], [1.614, 5.299, 5.437], [5.022, 2.939, 11.868], [8.038, 7.598, 5.234], [1.598, 0.23, 5.484], [6.657, 4.666, 8.83], [1.607, 3.85, 6.242], [4.051, 5.562, 8.754], [10.165, 6.702, 6.6], [6.602, 9.758, 5.713], [7.192, 1.229, 10.775], [1.216, 6.734, 6.16], [5.28, 8.912, 12.921], [7.948, 8.704, 11.932], [4.978, 9.938, 9.584], [2.69, 1.112, 6.317], [6.376, 5.386, 12.348], [3.606, 6.946, 12.212], [9.11, 9.654, 11.304], [4.419, 8.688, 10.423], [1.429, 9.348, 11.324], [8.066, 5.465, 8.751], [4.755, 3.576, 10.38], [8.587, 0.68, 11.348], [8.619, 6.443, 6.198], [5.19, 9.317, 8.085], [2.451, 5.576, 8.508], [8.099, 9.102, 5.864], [5.766, 3.465, 21.616], [4.297, 6.966, 23.003], [3.001, 1.719, 23.378], [4.339, 5.327, 18.925], [5.443, 8.715, 23.429], [7.098, 5.219, 19.862], [10.019, 6.304, 12.48], [8.296, 3.467, 21.426], [9.545, 1.947, 19.182], [6.883, 5.215, 21.906], [1.632, 1.718, 21.903], [6.776, 3.594, 17.819], [9.95, 7.184, 18.277], [1.539, 7.122, 13.737], [1.634, 8.717, 21.901], [0.464, 5.322, 18.284], [10.694, 1.715, 23.43], [0.77, 8.678, 17.884], [1.491, 1.345, 13.486], [3.002, 8.72, 23.376], [3.0, 5.221, 23.377], [4.296, -0.035, 23.006], [0.579, 1.482, 17.902], [1.572, 3.518, 17.988], [3.156, 3.366, 19.276], [7.3, 0.208, 17.648], [9.633, 5.13, 19.692], [1.891, 1.669, 19.708], [7.878, 0.43, 15.625], [3.046, 6.967, 21.418], [7.052, 1.777, 19.708], [5.441, 5.215, 23.428], [10.014, 10.059, 18.487], [8.251, 5.218, 23.382], [4.416, 1.666, 19.372], [5.854, 1.712, 17.791], [0.516, 3.468, 21.616], [4.351, 8.658, 19.23], [0.517, 6.968, 21.616], [10.695, 8.717, 23.429], [9.547, 6.967, 23.008], [7.17, 6.572, 17.591], [4.096, 3.112, 17.354], [8.306, 3.584, 19.258], [9.022, 0.758, 14.035], [2.348, 7.075, 15.583], [4.295, 3.465, 23.006], [8.297, -0.033, 21.424], [9.673, 1.138, 16.397], [8.253, 1.719, 23.383], [8.298, 6.966, 21.424], [8.326, 0.118, 19.336], [1.896, 5.256, 19.792], [6.884, 1.717, 21.908], [1.808, 8.638, 19.736], [9.481, 4.085, 17.419], [3.972, 8.14, 15.735], [3.046, -0.033, 21.42], [5.768, -0.033, 21.616], [9.549, -0.034, 23.007], [0.518, -0.033, 21.612], [1.632, 5.219, 21.902], [3.288, 7.04, 19.394], [5.443, 1.716, 23.433], [6.884, 8.717, 21.906], [3.358, -0.088, 19.21], [5.77, 6.966, 21.615], [9.546, 3.466, 23.01], [8.252, 8.719, 23.381], [8.183, 6.866, 19.27], [3.044, 3.467, 21.422], [10.694, 5.217, 23.431], [10.04, 3.337, 14.446], [1.88, 6.418, 12.017], [0.735, 8.271, 15.858], [7.529, 8.732, 19.754], [9.911, 5.969, 15.384], [6.563, 1.818, 15.806], [2.054, 6.939, 17.718], [5.612, 5.277, 17.194], [6.994, 8.354, 13.45], [1.952, -0.109, 17.743], [4.586, 0.115, 17.24], [3.445, 2.878, 14.604], [6.488, 9.496, 15.064], [8.601, 4.325, 15.508], [6.548, 6.568, 13.444], [4.707, 9.808, 15.594], [10.116, 7.29, 14.234], [2.68, 3.35, 16.132], [3.782, 0.324, 14.456], [1.43, 1.986, 16.061], [2.422, 5.131, 15.856], [10.511, 1.62, 14.622], [8.657, 8.291, 14.427]]}, "run_times": ["melt and quench of 2 cells with the learned potential PET-MAD, 64 runs (167 atoms): 2,158 to 6,281 s each on 4 vCPUs (AMD EPYC, Intel Xeon).", "r²SCAN relaxation, 128 runs (167 atoms): 103 to 1,185 s each on 16 vCPUs (AMD EPYC, Intel Xeon).", "HSE06 single point, 4 runs (167 atoms): 488 to 725 s each on 16 vCPUs (AMD EPYC, Intel Xeon)."]}